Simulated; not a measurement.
{"formula": "Rb2OsBr5Cl", "space_group": "I4mm", "property": "Bader charges", "method": {"name": "r²SCAN+rVV10, with Bader's analysis of the density", "program": "our DFT code", "known_error": "In our tests on over 100 crystals, our DFT code's and VASP's mean charges of an element differed by 0.01 e in the median, and by about 0.3 e at most, in perchlorates, where our DFT code's match a calculation with all the electrons."}, "notes": ["Sites are numbered by element in the order of the structure's list, and are given only where an element's atoms differ by 0.05 e or more.", "A Bader charge is not an oxidation state: in a salt it's usually smaller, and in an alloy it also counts how the atoms share the space.", "Our own script averages the atoms' charges, and gives any maximum of the density on a bond between two like atoms of a non-metal or metalloid to those atoms.", "The values leave out spin–orbit coupling.", "The remaining notes are on the crystal's structure and ground state.", "Without a U, the gap in r²SCAN+rVV10 of a compound with moments on an open d shell can be several times too narrow.", "With spin–orbit coupling a gap in r²SCAN+rVV10 is usually too narrow, so it needn't be nearer the real one than the gap without.", "The magnetic orders were compared without spin–orbit coupling, which is strong on Os, and can change which is lowest.", "r²SCAN+rVV10 can choose the wrong magnetic order, or give one to a crystal that really has none."], "caution": "The crystal's structure or ground state is in some doubt; see the notes after the results.", "values": {"mean_charges_e": {"Rb": 0.86, "Os": 1.21, "Br": -0.48, "Cl": -0.52}, "charges_of_unlike_sites_e": {"Br1": -0.43, "Br2": -0.5}, "mean_basin_volumes_Å3": {"Rb": 27.6, "Os": 15.1, "Br": 34.5, "Cl": 30.1}}, "structure": {"cell": {"a": 7.46, "c": 9.812}, "sites": [["Rb", "4b", 0, 0.5, 0], ["Os", "2a", 0, 0, 0.2508], ["Br", "2a", 0, 0, 0.0008], ["Br", "8c", 0.238, 0.238, 0.25], ["Cl", "2a", 0, 0, 0.4866]], "relaxed_in": "r²SCAN+rVV10", "starting_structure": "a calculated one from the Alexandria database"}, "ground_state": {"method": "r²SCAN+rVV10", "program": "our DFT code", "energy_above_hull_meV_per_atom": 0, "magnetic_order": "antiferromagnetic"}, "notes_on_the_results": {"notes": ["The remaining notes are on the crystal's structure and ground state.", "By the formula's charges, its Os has four 5d electrons, and in an octahedron spin–orbit coupling usually leaves such an ion with no moment (J = 0). So the real crystal may well have no moments on Os, and no order of them. In our tests K₂OsBr₆ and Ba₂YIrO₆ kept their moments even with the coupling, though both are really non-magnetic (Warzanowski et al., doi:10.1103/PhysRevB.108.125120, 2023; and Hammerath et al., arXiv:1707.06027, 2017)."]}, "run_times": {"this_property": ["Our DFT code, r²SCAN+rVV10 single point with Bader charges (18 atoms, 192 k-points, spin-polarised): 66 s on 16 vCPUs (Intel Xeon)."]}}